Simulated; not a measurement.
{"formula": "Rb2(C6HO4Cl2)2(C6H2O4Cl2)·6H2O", "space_group": "P-1", "property": "band gap", "method": {"name": "HSE06, without phonons or spin–orbit coupling, but for the values that name the coupling", "program": "dft", "known_error": "In our tests on 150 semiconductors to which it gave 1 to 4 eV, HSE06 missed the measured gap by 0.3 eV on average, and was up to about 1 eV too narrow in ionic ones."}, "caution": "The crystal's structure or ground state is in some doubt; see the notes after the results.", "structure": {"cell": {"a": 9.085, "b": 9.1, "c": 9.418, "alpha": 93.26, "beta": 97.67, "gamma": 117.9}, "sites": [["Rb", "2i", 0.1701, 0.2611, 0.0512], ["H", "2i", -0.0067, 0.3363, 0.5475], ["H", "2i", 0.0455, 0.9397, 0.7001], ["H", "2i", 0.0871, 0.2219, 0.4119], ["H", "2i", 0.162, 0.4857, 0.5195], ["H", "2i", 0.144, 0.0445, 0.3989], ["H", "2i", 0.2314, 0.4001, 0.7164], ["H", "2i", 0.3674, 0.5553, 0.8281], ["H", "2i", 0.433, 0.3697, 0.804], ["C", "2i", 0.3122, 0.7909, 0.1621], ["C", "2i", 0.312, 0.9444, 0.1365], ["C", "2i", 0.3334, 0.9862, 0.4679], ["C", "2i", 0.3564, 0.8362, 0.4933], ["C", "2i", 0.3688, 0.9141, 0.8174], ["C", "2i", 0.3713, 0.0689, 0.804], ["C", "2i", 0.4578, 0.7773, 0.1804], ["C", "2i", 0.4743, 0.1406, 0.4757], ["C", "2i", 0.4843, 0.1021, 0.1468], ["O", "2i", 0.0765, 0.1343, 0.3374], ["O", "2i", 0.1125, 0.3716, 0.5447], ["O", "2i", 0.1769, 0.952, 0.4414], ["O", "2i", 0.1826, 0.9565, 0.1061], ["O", "2i", 0.2282, 0.6986, 0.4847], ["O", "2i", 0.2446, 0.0901, 0.7807], ["O", "2i", 0.3087, 0.432, 0.8102], ["O", "2i", 0.4521, 0.6328, 0.1877], ["O", "2i", 0.4818, 0.2336, 0.1216], ["Cl", "2i", 0.1192, 0.6162, 0.1529], ["Cl", "2i", 0.1755, 0.7351, 0.7981], ["Cl", "2i", 0.4555, 0.3169, 0.4522]], "relaxed_in": "r²SCAN+rVV10", "starting_structure": "a measured one from the Crystallography Open Database"}, "values": {"band_gap_eV": 2.03, "gap_type": "direct", "valence_top_at": "Γ", "conduction_bottom_at": "Γ", "least_direct_gap_eV": 2.03, "band_gap_with_spin_orbit_eV": 2.03}, "ground_state": {"method": "r²SCAN+rVV10", "program": "dft", "energy_above_hull_meV_per_atom": 216, "band_gap_eV": 1.41, "magnetic_order": "none"}, "notes_on_the_results": {"notes": ["Spin–orbit coupling doesn't change the gap in r²SCAN on this structure, and so is taken not to change HSE06's.", "The remaining notes are on the crystal's structure and ground state.", "Its volume ends 7% smaller than in the measured structure from which it began.", "The crystal's strongest bonds, judged by their lengths, formed layers before its relaxation, and now form a three-dimensional network."]}, "run_times": {"this_property": ["HSE06 single point with band energies (60 atoms, 18 k-points, bands at 7 k-points): 53 s on 32 vCPUs (AMD EPYC).", "r²SCAN single point, 2 runs (60 atoms): 12 s (18 k-points) and 28 s (60 k-points) on 16 vCPUs (AMD EPYC).", "r²SCAN single point with band energies, 2 runs (60 atoms, 18 k-points): 18 s (bands at 22 k-points) and 38 s (bands at 96 k-points) on 16 vCPUs (AMD EPYC).", "r²SCAN+SOC single point with band energies (60 atoms, 18 k-points, with a search for the band edges over many further k-points): 39 s on 16 vCPUs (AMD EPYC).", "Together these used 64 vCPU-minutes.", "Of these, the runs added for a study of the band edges with spin–orbit coupling (methods run: r²SCAN, r²SCAN+SOC) used 36 vCPU-minutes.", "A calculation may also rest on runs that weren't added for it."]}}